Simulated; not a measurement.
{"formula": "FeAlO3", "space_group": "Pnma", "property": "refractive index and optical absorption", "method": {"name": "r²SCAN+U by independent particles, moved to HSE06's gap, without excitons, local fields, phonons or spin–orbit coupling", "program": "dft", "known_error": "We have no test on magnets, and in our tests on 54 other crystals with direct gaps over 1.2 eV, it missed the refractive index measured below the gap by 3% on average."}, "notes": ["In a magnet one shift for all transitions is crude, and those within an ion's own shell, which colour many such crystals, are missing.", "The onsets share the error of HSE06's gap. In our tests on 44 magnetic insulators of 3d metals, HSE06 missed the measured gap, mostly an edge of absorption, by 0.7 eV on average, and was usually too wide.", "Coordinates of k are in the reciprocal axes of the conventional cell.", "The remaining notes are on the crystal's structure and ground state.", "In our tests on oxides, the gap in r²SCAN with a U missed measured ones by 0.5 eV on average, and was about as often too wide as too narrow.", "r²SCAN+U can choose the wrong magnetic order, or give one to a crystal that really has none."], "structure": {"cell": {"a": 5.071, "b": 7.271, "c": 4.814}, "sites": [["Fe", "4c", 0.0635, 0.25, 0.4754], ["Al", "4a", 0, 0, 0], ["O", "4c", 0.4379, 0.25, 0.639], ["O", "8d", 0.1942, 0.572, 0.6907]], "relaxed_in": "r²SCAN+U (U = 2.5 eV on Fe)", "starting_structure": "a calculated one from the Alexandria database"}, "values": {"refractive_index_at_long_wavelengths": 2.12, "electronic_permittivity": 4.49, "refractive_index_at_589_nm": 2.2, "refractive_index_at_589_nm_by_polarisation": {"along a": 2.22, "along b": 2.14, "along c": 2.24}, "birefringence_at_long_wavelengths": 0.084, "birefringence_at_589_nm": 0.098, "abbe_number": 17, "onset_of_direct_absorption_at_1_per_μm_eV": 3.82, "onset_above_band_gap_eV": 0.08, "onset_of_direct_absorption_at_10_per_μm_eV": 4.02, "direct_absorption_at_589_nm_per_μm": 0, "efficiency_of_an_ideal_solar_cell_0.5_μm_thick_by_direct_absorption_percent": 0.2}, "ground_state": {"method": "r²SCAN+U", "program": "dft", "energy_above_hull_meV_per_atom": 74, "magnetic_order": "antiferromagnetic"}, "notes_on_the_results": {"notes": ["Every transition is moved up by 1.09 eV, which makes the least direct gap 3.74 eV, as in HSE06. That is also its band gap.", "The transition across r²SCAN+U's least direct gap, at the zone-boundary point k = (0.5, 0, 0), is forbidden or nearly so: its Kane energy 2|p|²/m is under 0.01 eV. The first transition at that point whose mean Kane energy is 1 eV or more lies 2.22 eV higher.", "The polarisations' onsets lie close together: their spread, from where one reaches 1 per μm to where all do, is 0.04 eV.", "Up to 11 eV, the mean ε₂, smoothed by 0.1 eV, has peaks of 5.2 at 5.2 eV and 6.0 at 6.0 eV.", "The remaining notes are on the crystal's structure and ground state.", "Another structure of this formula, one from the Materials Project in space group Pna2_1, lies 53 meV per atom below the crystal."]}, "run_times": {"this_property": ["HSE06 single point with band energies (20 atoms, 54 k-points, bands at 9 k-points, spin-polarised): 41 s on 16 vCPUs (AMD EPYC).", "r²SCAN+U single point with independent-particle optics (20 atoms, 216 k-points, 140 bands, k·p interpolation between the k-points, spin-polarised): 71 s on 16 vCPUs (AMD EPYC).", "r²SCAN+U single point with independent-particle optics (20 atoms, 216 k-points, 1 k-point for the optics, 48 empty bands, spin-polarised): 36 s on 16 vCPUs (AMD EPYC).", "Together these used 39 vCPU-minutes."]}}